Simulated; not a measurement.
{"formula": "Mg2Sn9O13", "space_group": "C2/m", "property": "Bader charges", "method": {"name": "r²SCAN, with Bader's analysis of the density", "program": "our DFT code", "known_error": "In our tests on over 100 crystals, our DFT code's and VASP's mean charges of an element differed by 0.01 e in the median, and by about 0.3 e at most, in perchlorates, where our DFT code's match a calculation with all the electrons."}, "notes": ["Sites are numbered by element in the order of the structure's list, and are given only where an element's atoms differ by 0.05 e or more.", "A Bader charge is not an oxidation state: in a salt it's usually smaller, and in an alloy it also counts how the atoms share the space.", "Our own script averages the atoms' charges, and gives any maximum of the density on a bond between two like atoms of a non-metal or metalloid to those atoms.", "Electrons between the atoms, as in an electride, count as an atom's unless the density has a maximum there.", "The values leave out spin–orbit coupling."], "values": {"mean_charges_e": {"Mg": 1.76, "Sn": 1.59, "O": -1.37}, "charges_of_unlike_sites_e": {"Sn1": 2.55, "Sn2": 1.1, "Sn3": 1.3, "Sn4": 0.95, "Sn5": 2.54, "O1": -1.35, "O2": -1.37, "O3": -1.37, "O4": -1.32, "O5": -1.44, "O6": -1.33, "O7": -1.42}, "mean_basin_volumes_Å3": {"Mg": 4.8, "Sn": 18.9, "O": 14.1}}, "structure": {"cell": {"a": 15.89, "b": 3.153, "c": 16.152, "beta": 116.1}, "sites": [["Mg", "4i", 0.0802, 0, 0.2672], ["Sn", "2a", 0, 0, 0], ["Sn", "4i", 0.1928, 0, 0.5773], ["Sn", "4i", 0.3022, 0, 0.8226], ["Sn", "4i", 0.3599, 0, 0.1112], ["Sn", "4i", 0.4809, 0, 0.3702], ["O", "2d", 0, 0.5, 0.5], ["O", "4i", 0.0702, 0, 0.3879], ["O", "4i", 0.0902, 0, 0.1386], ["O", "4i", 0.1189, 0, 0.6621], ["O", "4i", 0.3223, 0, 0.7048], ["O", "4i", 0.4253, 0, 0.0187], ["O", "4i", 0.4791, 0, 0.2347]], "relaxed_in": "r²SCAN", "starting_structure": "a calculated one from the Alexandria database"}, "ground_state": {"method": "r²SCAN", "program": "our DFT code", "energy_above_hull_meV_per_atom": 120, "magnetic_order": "none"}, "run_times": {"this_property": ["Our DFT code, r²SCAN single point with Bader charges (24 atoms, 324 k-points): 32 s on 16 vCPUs (AMD EPYC)."]}}